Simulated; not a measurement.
{"title": "The residual resistivity of NiSi (MnP type) with Ga on sites of Si, 12.0 for each 100 of all its sites, which is 24% of its Si sites", "composition, at.%": {"Ni": 50.0, "Si": 38.0, "Ga": 12.0}, "the perfect crystal": "NiSi (MnP type), Pnma (62)", "series": ["The residual resistivity of NiSi (MnP type) with Ga on sites of Si", "The residual resistivity of NiSi (MnP type) with defects, about 12 for each 100 of all the crystal's sites", "The residual resistivity of silicides with Ga on sites of Si, about 12 for each 100 of all the crystal's sites"], "method": "The Kubo–Greenwood formula, summed by our own script on the levels and velocities of plane-wave PAW DFT in VASP 6.6.1, in r²SCAN, PBEsol and LDA, all on structures that PBEsol relaxed at 400 eV on 2×2×2 k-points. Each method has one self-consistent run on each cell, on 8 other inequivalent k-points, at 400 eV, with a Gaussian smearing of 0.1 eV and the PBE PAW datasets Si, Ni and Ga. These cells have no spin, since PBEsol, begun with parallel moments, had kept none over 0.15 μB by the end of its relaxation, though its iterations can lose weak ones. A periodic cell conducts perfectly by itself, so each one's conductivity, as a mean over directions, was summed with an added scattering rate η of 0.1 to 0.5 eV (a Lorentzian's half width), and fitted to 1/(ρ + aη) + cη. The result is the cells' mean ρ, and the extrapolation is our own. The atoms are at rest, so it leaves out phonons, as well as grain boundaries, surfaces, spin–orbit coupling and localisation beyond the cell.", "structures found by": "Three supercells of different shapes each had 96 Ni and 96 Si sites. In each, 23 random Si atoms were replaced by Ga. Each cell was shaken and relaxed on the learned potential PET-MAD, and PBEsol then relaxed its atoms and its cell. The disorder is frozen in, and wasn't annealed. We didn't calculate whether the crystal would hold so much, or would hold it in this form, so a real film may instead have other defects, clusters or a second phase.", "our tests": "We compared about 680 of our results with about 3 defects for each 100 sites, in PBEsol, with the dilute limit by another method and program, which they needn't match exactly. In hosts with ample carriers, about 530 defects with no spin gave a median of 0.99 times that limit, with four fifths between 0.78 and 1.22 times, and all between 0.3 and 2.5. Another 70 weak scatterers, whose limit is under 5 µΩ·cm, gave 0.8 to 2.3 times, and 34 that were run with spin 0.2 to 1.9. In semimetals and other hosts with few carriers, 46 gave 0.1 to 3.3 times. That leaves out the cases that we call unresolved and ten whose guests lay in another place, and no larger amount was compared. The functionals share these errors, so their spread is no bound on them.", "lab check": "This method narrowly passed its lab check on crystals. r²SCAN (or PBEsol, for three with moments) was off by a factor of 1.32 on average, where our limit for passing is 1.35, against the measured residual resistivities of 21 crystals with 2 to 26% of vacancies or solutes. It gave 0.6 to 1.3 times the measured value, but 3.5 times for one nitride whose perfect crystal is unstable. It put in the right order all ten pairs that differ only in amount, and whose measured values differ by over 20%. None had interstitials or exchanged atoms, and none was of NiAl, TiN, Ru, Mo, Rh or Ir.", "doubts": ["Some of these results are doubtful; see the notes after them."], "results": {"r²SCAN": {"the residual resistivity, in µΩ·cm": 12.6, "the same from each cell alone, µΩ·cm": [10.1, 15.2, 12.4], "the same from η of 0.2 to 0.6 eV, µΩ·cm": 16.1, "the same for the perfect crystal, which should give zero, µΩ·cm": 0.9, "states at the Fermi level, per eV and atom": 0.23, "the perfect crystal's states there": 0.26}, "PBEsol": {"the residual resistivity, in µΩ·cm": 12.4, "the same from each cell alone, µΩ·cm": [10.2, 14.7, 12.5], "the same from η of 0.2 to 0.6 eV, µΩ·cm": 15.9, "the same for the perfect crystal, which should give zero, µΩ·cm": 1.0, "states at the Fermi level, per eV and atom": 0.25, "the perfect crystal's states there": 0.27}, "LDA": {"the residual resistivity, in µΩ·cm": 12.3, "the same from each cell alone, µΩ·cm": [10.2, 14.3, 12.4], "the same from η of 0.2 to 0.6 eV, µΩ·cm": 15.8, "the same for the perfect crystal, which should give zero, µΩ·cm": 0.9, "states at the Fermi level, per eV and atom": 0.25, "the perfect crystal's states there": 0.27}}, "the methods' range, as % of their mean": 2, "the resistivity over the number of defects for each 100 of all the sites, µΩ·cm": {"r²SCAN": 1.1, "PBEsol": 1.0, "LDA": 1.0}, "each element's rough share of the states at the Fermi level within the atoms' spheres, in r²SCAN, %": {"Ni": 80, "Si": 13, "Ga": 7}, "the relaxed cells, in PBEsol": {"density, g/cm³": 6.67, "the perfect crystal's density, g/cm³": 6.09, "swelling over the perfect crystal with as many sites, % by volume (unsure by 0.5 points or more)": 1.8, "the largest principal strain of any cell against the perfect crystal, at equal volumes, % (unsure by up to 2 points)": 4.8, "rms move of the atoms from their sites, Å": 0.1, "shortest and typical distance from an atom of the first element to the nearest of the second, Å": {"Ga–Ga": [2.65, 3.15], "Ga–Si": [2.61, 2.68], "Ga–Ni": [2.29, 2.35], "Si–Si": [2.54, 2.64], "Si–Ni": [2.2, 2.27], "Ni–Ni": [2.5, 2.63]}}, "the first cell": {"vectors, Å": [[-0.004, 6.357, -11.466], [-10.575, -6.356, -5.736], [-10.575, 6.361, 5.731]], "atoms, Å": [["Si", -14.84, 0.76, -5.31], ["Si", -14.18, 2.34, -2.42], ["Si", -11.53, 2.33, -0.52], ["Si", -11.6, 8.74, -6.21], ["Si", -12.26, 7.16, -9.04], ["Si", -14.87, 3.99, -11.03], ["Si", -14.21, 5.58, -8.22], ["Si", -11.52, 5.53, -6.12], ["Si", -14.94, 3.99, -5.3], ["Si", -14.14, 5.54, -2.43], ["Si", -11.59, 5.56, -0.39], ["Si", -12.23, 3.94, -3.31], ["Si", -14.83, 3.93, 0.43], ["Si", -3.6, -0.86, -2.5], ["Si", -11.49, 11.93, -6.12], ["Si", -14.86, 7.15, -5.35], ["Si", -3.63, 2.38, -8.17], ["Si", -11.54, 8.75, -0.47], ["Si", -12.3, 7.18, -3.28], ["Si", -9.59, -2.39, -5.32], ["Si", -8.84, -0.78, -2.47], ["Si", -6.24, 5.54, -11.81], ["Si", -7.01, -2.35, -3.28], ["Si", -8.87, 2.41, -8.17], ["Si", -6.97, 0.76, -9.03], ["Si", -9.62, 0.84, -5.3], ["Si", -6.88, 0.79, -3.28], ["Si", -9.54, 0.79, 0.4], ["Si", -6.24, 8.7, -6.21], ["Si", -6.98, 7.18, -9.03], ["Si", -9.62, 3.97, -11.0], ["Si", -8.9, 5.58, -8.16], ["Si", -6.9, 3.98, -9.01], ["Si", -8.94, 5.58, -2.5], ["Si", -6.24, 5.57, -0.37], ["Si", -6.98, 4.0, -3.33], ["Si", -9.62, 3.98, 0.44], ["Si", -16.87, 5.59, -11.87], ["Si", -6.94, 3.94, 2.44], ["Si", -9.63, 7.16, -5.34], ["Si", -6.9, 7.14, -3.26], ["Si", -9.61, 7.12, 0.38], ["Si", -19.49, 2.35, -2.46], ["Si", -16.85, 2.45, -0.44], ["Si", -17.56, 0.84, -3.32], ["Si", -9.56, 10.28, -5.29], ["Si", -19.45, 5.58, -8.18], ["Si", -17.58, 3.93, -9.0], ["Si", -4.37, 0.82, -5.3], ["Si", -1.68, 0.76, -3.26], ["Si", -4.28, 0.83, 0.42], ["Si", -12.25, 0.84, -14.79], ["Si", -4.33, 3.98, -11.01], ["Si", -3.59, 5.58, -8.22], ["Si", -11.53, -0.78, -11.86], ["Si", -1.66, 3.97, -9.05], ["Si", -4.25, 3.96, -5.3], ["Si", -14.11, -0.77, -8.21], ["Si", -12.25, -2.42, -9.01], ["Si", -14.95, -2.42, -5.35], ["Si", -14.24, -0.77, -2.47], ["Si", -11.54, 5.59, -11.81], ["Si", -12.21, -2.33, -3.25], ["Si", -14.91, 0.78, -11.07], ["Si", -11.6, 2.42, -6.17], ["Si", -12.22, 0.86, -9.03], ["Si", -9.61, -5.54, -5.3], ["Si", -8.96, 2.41, -13.87], ["Si", -6.24, 2.37, -11.93], ["Si", -17.51, 7.19, -9.05], ["Si", -9.62, -2.38, -11.02], ["Si", -8.95, -0.79, -8.18], ["Si", -6.26, -0.81, -6.18], ["Ni", -15.89, 0.8, -1.81], ["Ni", -13.3, 2.46, -4.68], ["Ni", -10.66, 2.35, -3.95], ["Ni", -13.19, 0.74, -1.11], ["Ni", -15.82, 7.15, -7.55], ["Ni", -13.19, 2.32, 1.0], ["Ni", -10.61, 2.3, 1.67], ["Ni", -13.15, 7.05, -6.8], ["Ni", -15.82, 4.07, -7.55], ["Ni", -13.29, 5.64, -10.38], ["Ni", -10.56, 5.64, -9.69], ["Ni", -13.2, 4.11, -6.75], ["Ni", -15.76, 3.99, -1.75], ["Ni", -13.25, 5.55, -4.61], ["Ni", -10.68, 5.66, -3.93], ["Ni", -13.16, 3.95, -1.1], ["Ni", -5.3, 4.05, -13.21], ["Ni", -13.32, 5.65, 1.04], ["Ni", -10.61, 5.63, 1.73], ["Ni", -13.17, 10.46, -6.73], ["Ni", -5.22, 0.71, -7.54], ["Ni", -13.27, 8.76, -4.65], ["Ni", -10.66, 8.71, -4.0], ["Ni", -13.2, 7.17, -1.09], ["Ni", -10.49, 4.13, -13.25], ["Ni", -7.95, -0.74, -4.66], ["Ni", -5.32, -0.88, -3.99], ["Ni", -7.91, 3.98, -12.53], ["Ni", -10.51, 0.91, -7.53], ["Ni", -7.9, 2.44, -10.36], ["Ni", -5.31, 2.33, -9.7], ["Ni", -7.93, 0.75, -6.84], ["Ni", -10.51, 0.67, -1.74], ["Ni", -7.93, 2.29, -4.61], ["Ni", -5.33, 2.44, -3.95], ["Ni", -7.85, 0.65, -1.07], ["Ni", -10.59, 7.1, -7.5], ["Ni", -7.97, 2.42, 1.05], ["Ni", -5.33, 2.35, 1.76], ["Ni", -7.9, 7.13, -6.82], ["Ni", -10.53, 3.98, -7.49], ["Ni", -7.96, 5.53, -10.35], ["Ni", -5.32, 5.63, -9.68], ["Ni", -7.92, 4.0, -6.9], ["Ni", -10.59, 4.06, -1.77], ["Ni", -7.98, 5.68, -4.6], ["Ni", -5.26, 5.53, -3.94], ["Ni", -7.92, 4.15, -1.09], ["Ni", -10.57, 10.35, -7.41], ["Ni", -7.94, 5.55, 1.09], ["Ni", -15.94, -0.78, -3.95], ["Ni", -7.81, 10.3, -6.73], ["Ni", -10.62, 7.08, -1.77], ["Ni", -7.92, 8.65, -4.67], ["Ni", -15.94, 2.41, -9.75], ["Ni", -7.9, 6.98, -1.08], ["Ni", -10.53, 7.13, 3.95], ["Ni", -18.64, 2.34, -4.67], ["Ni", -15.82, 2.3, -3.95], ["Ni", -18.44, 0.88, -1.05], ["Ni", -10.59, 10.4, -1.77], ["Ni", -18.56, 5.59, -10.36], ["Ni", -15.98, 5.48, -9.67], ["Ni", -18.54, 4.05, -6.81], ["Ni", -5.23, 0.59, -1.78], ["Ni", -2.65, 2.33, -4.68], ["Ni", -10.63, -4.03, -9.72], ["Ni", -2.61, 0.6, -1.07], ["Ni", -5.25, 7.12, -7.55], ["Ni", -13.28, -3.88, -4.61], ["Ni", -10.59, -3.93, -3.91], ["Ni", -13.17, 0.65, -12.55], ["Ni", -5.14, 4.0, -7.61], ["Ni", -2.66, 5.56, -10.36], ["Ni", -10.59, -0.82, -15.43], ["Ni", -2.59, 4.0, -6.84], ["Ni", -5.26, 4.16, -1.81], ["Ni", -13.23, -0.76, -10.37], ["Ni", -10.67, -0.82, -9.66], ["Ni", -13.22, -2.28, -6.84], ["Ni", -15.87, 4.05, -13.22], ["Ni", -13.36, -0.95, -4.65], ["Ni", -10.51, -0.83, -3.95], ["Ni", -13.19, 4.18, -12.52], ["Ni", -15.8, 0.63, -7.52], ["Ni", -13.33, 2.3, -10.43], ["Ni", -10.57, 2.42, -9.64], ["Ni", -13.16, 0.75, -6.8], ["Ni", -10.54, 0.7, -13.34], ["Ni", -7.99, -3.96, -4.63], ["Ni", -16.0, 2.54, 1.78], ["Ni", -7.89, 0.86, -12.63], ["Ni", -10.46, -2.43, -7.6], ["Ni", -8.06, -0.79, -10.34], ["Ni", -15.81, 5.65, -3.93], ["Ni", -7.92, -2.38, -6.8], ["Ga", -12.25, 0.73, -3.36], ["Ga", -14.95, 0.84, 0.47], ["Ga", -14.2, 8.79, -8.15], ["Ga", -12.26, 3.98, -9.07], ["Ga", -12.2, 3.96, 2.39], ["Ga", -9.6, 0.84, -11.05], ["Ga", -6.27, 2.41, -6.23], ["Ga", -8.93, 2.38, -2.36], ["Ga", -6.3, 2.39, -0.58], ["Ga", -8.96, 8.77, -8.15], ["Ga", -6.26, 5.51, -6.15], ["Ga", -9.54, 3.96, -5.23], ["Ga", -8.89, 5.52, 3.33], ["Ga", -8.95, 8.7, -2.38], ["Ga", -16.88, 2.37, -6.24], ["Ga", -16.89, 5.59, -6.12], ["Ga", -3.67, 2.35, -2.33], ["Ga", -11.62, -3.96, -6.22], ["Ga", -14.2, 2.43, -13.8], ["Ga", -11.6, 2.41, -11.98], ["Ga", -11.51, -0.81, -6.17], ["Ga", -14.25, 2.39, -8.11], ["Ga", -17.47, 3.96, -3.35]]}, "notes_on_the_results": {"doubts": ["In r²SCAN, PBEsol and LDA a higher range of η moves the value by over 20%.", "A cell changed its shape by 5%, which a film's surroundings might not allow."]}, "run_times": ["relaxations with the learned potential PET-MAD, and not DFT, 4 runs (192 atoms): 35 to 47 s each on 4 vCPUs (AMD EPYC, Intel Xeon).", "PBEsol test for moments, in VASP, 4 runs (192 atoms): 892 to 1,350 s each on 32 vCPUs (AMD EPYC, Intel Xeon).", "PBEsol relaxation, in VASP, 4 runs (192 atoms): 1,299 to 3,073 s each on 32 vCPUs (AMD EPYC, Intel Xeon).", "r²SCAN single point with optical matrix elements, in VASP, 6 runs (192 atoms): 1,381 to 2,102 s each on 32 vCPUs (AMD EPYC, Intel Xeon).", "PBEsol single point with optical matrix elements, in VASP, 6 runs (192 atoms): 1,241 to 2,234 s each on 32 vCPUs (AMD EPYC).", "LDA single point with optical matrix elements, in VASP, 6 runs (192 atoms): 884 to 1,998 s each on 32 vCPUs (AMD EPYC, Intel Xeon)."]}